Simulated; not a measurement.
{"formula": "MnTaO3F", "space_group": "P-1", "property": "effective masses", "method": {"name": "r²SCAN+U without spin–orbit coupling or phonons, as the bare bands' conductivity masses, averaged over each edge's carriers at 300 K", "program": "The DFT code and BoltzTraP2 26.3.1"}, "notes": ["A carrier's mass is the harmonic mean over directions.", "The distance to the next band is the least at one k-point, among the states within 0.1 eV of the edge.", "The moments are held in their order, which a real crystal may have lost at 300 K. Another order, even of nearly the same energy, can halve or double a heavy mass.", "These masses can depend strongly on the U, and with the same U two codes differed by a quarter in one of our tests. Real carriers in such a crystal may hop as small polarons, which are left out.", "The remaining notes are on the crystal's structure and ground state.", "In our tests on oxides of divalent Mn or Ni, the gap in r²SCAN with a U was mostly too narrow, by up to 1.8 eV.", "r²SCAN+U can choose the wrong magnetic order, or give one to a crystal that really has none."], "caution": "Some of these results are doubtful; see the notes after them.", "structure": {"cell": {"a": 3.722, "b": 6.509, "c": 6.86, "alpha": 68.96, "beta": 89.99, "gamma": 90.02}, "sites": [["Mn", "2i", 0.2467, 0.3648, 0.2012], ["Ta", "2i", 0.2505, 0.1624, 0.7851], ["O", "2i", 0.2508, 0.4021, 0.8818], ["O", "2i", 0.2496, 0.9231, 0.1381], ["O", "2i", 0.2504, 0.2995, 0.509], ["F", "2i", 0.2506, 0.849, 0.7606]], "relaxed_in": "r²SCAN+U (U = 1.7 eV on Mn)", "starting_structure": "a calculated one from the Open Quantum Materials Database"}, "values": {"electron_mass_mₑ": 2.7, "electron_masses_by_direction_mₑ": {"along a": 1.1, "at 7° from b": 7.3, "at 7° from the normal to the ab plane": 23}, "electron_density_of_states_mass_mₑ": 4.8, "effective_density_of_conduction_states_at_300_K_per_cm3": 2.6e+20, "distance_to_the_next_conduction_band_of_its_spin_eV": 0.1, "hole_mass_mₑ": 7.7, "hole_masses_by_direction_mₑ": {"at 13° from b": 6.3, "at 19° from a": 8.2, "at 16° from the normal to the ab plane": 9.1}, "hole_density_of_states_mass_mₑ": 8.1, "effective_density_of_valence_states_at_300_K_per_cm3": 5.8e+20, "distance_to_the_next_valence_band_of_its_spin_eV": 0.02}, "ground_state": {"method": "r²SCAN+U", "program": "dft", "energy_above_hull_meV_per_atom": 44, "magnetic_order": "antiferromagnetic"}, "notes_on_the_results": {"notes": ["The magnetic cell is twice as large as the crystal's primitive cell. That folds the bands, so the next band can be the same one, brought from another wavevector.", "The remaining notes are on the crystal's structure and ground state.", "The crystal's structure is within 0.1 Å of space group P2_1/m."], "on_the_method": {"known_error": "We have no test on magnets or on bands as narrow as its holes', whose masses depend strongly on the functional and the U, and whose real carriers often hop as small polarons."}}, "run_times": {"this_property": ["r²SCAN+U single point with band energies, 6 runs (24 atoms, 150 k-points, spin-polarised): from 19 s (bands at 1 k-point) to 80 s (bands at 320 k-points) on 16 vCPUs (AMD EPYC), summing to 5.7 min.", "BoltzTraP2, band interpolation and Boltzmann transport (24 atoms, 10 bands, 641 irreducible k-points): 10 s on 4 vCPUs (Intel Xeon).", "Together these used 92 vCPU-minutes."]}}